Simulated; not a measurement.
{"formula": "C5H7ClN2O3S", "space_group": "P2_1/c", "property": "spin–orbit splittings at the band edges", "method": {"name": "r²SCAN with spin–orbit coupling", "program": "dft", "known_error": "In our tests on 11 semiconductors with no atom heavier than tellurium, r²SCAN's split-off energies were typically 5% under the measured ones (in Carrier and Wei, arXiv:cond-mat/0403409), while its gaps are usually too narrow, and its spin splittings have had only one test against measurement (Sakano et al., arXiv:1205.3005)."}, "notes": ["The bands, and so the gap, were made self-consistent with spin–orbit coupling, with no atom moved.", "The crystal has an inversion, which with time reversal keeps every level twofold, so no band's spins are split.", "Coordinates of k are in the reciprocal axes of the conventional cell.", "The remaining notes are on the crystal's structure and ground state.", "In a crystal of molecules, the gap in r²SCAN+rVV10 was typically 35 to 45% narrower than by G₀W₀ in our tests."], "structure": {"cell": {"a": 8.317, "b": 7.552, "c": 13.104, "beta": 97.87}, "sites": [["C", "4e", 0.01, 0.2417, 0.0218], ["C", "4e", 0.0626, 0.0936, 0.1835], ["C", "4e", 0.1005, 0.5492, 0.3267], ["C", "4e", 0.121, 0.1923, 0.1064], ["C", "4e", 0.2001, 0.604, 0.4145], ["H", "4e", 0.0525, 0.1819, 0.4606], ["H", "4e", 0.1503, 0.0267, 0.7683], ["H", "4e", 0.3283, 0.5706, 0.4248], ["H", "4e", 0.3235, 0.7473, 0.087], ["H", "4e", 0.4188, 0.5848, 0.1606], ["H", "4e", 0.4799, 0.7048, 0.682], ["H", "4e", 0.4842, 0.191, 0.4252], ["O", "4e", 0.3373, 0.1522, 0.5148], ["O", "4e", 0.3665, 0.1353, 0.7012], ["O", "4e", 0.4194, 0.0854, 0.1187], ["N", "4e", 0.1468, 0.6985, 0.4894], ["N", "4e", 0.4342, 0.7057, 0.1268], ["S", "4e", 0.3294, 0.2497, 0.6101], ["Cl", "4e", 0.1871, 0.0248, 0.2924]], "relaxed_in": "r²SCAN+rVV10", "starting_structure": "a measured one from the Crystallography Open Database"}, "values": {"r²SCAN_gap_without_the_coupling_eV": 4.16, "r²SCAN_gap_with_the_coupling_eV": 4.16, "valence_top_at": "zone-boundary point k = (0.5, 0, 0)", "conduction_bottom_at": "zone-boundary point k = (0.5, 0, 0)", "valence_spin_splitting_meV": 0, "valence_spin_splitting_coefficient_α_eV_Å": 0, "conduction_spin_splitting_meV": 0, "conduction_spin_splitting_coefficient_α_eV_Å": 0}, "ground_state": {"method": "r²SCAN+rVV10", "program": "dft", "energy_above_hull_meV_per_atom": 218, "magnetic_order": "none"}, "notes_on_the_results": {"notes": ["Without the coupling, neither edge is a threefold level that lies clear of the other bands, so no split-off energy is given."]}, "run_times": {"this_property": ["r²SCAN single point, 2 runs (76 atoms): 5 s (12 k-points) and 24 s (48 k-points) on 16 vCPUs.", "r²SCAN single point with band energies, 2 runs (76 atoms, 12 k-points): 12 s (bands at 6 k-points) and 46 s (bands at 59 k-points) on 16 vCPUs (Intel Xeon).", "r²SCAN+SOC single point with band energies (76 atoms, 12 k-points, with a search for the band edges over many further k-points): 57 s on 16 vCPUs (AMD EPYC).", "Together these used 38 vCPU-minutes."]}}